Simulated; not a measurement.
{"material": "amorphous SiO₂/largely crystalline HfO₂ with an oxide layer of 75% V and 25% Y", "family": "dipole layers between amorphous silica and largely crystalline hafnia", "design": {"dopant": "V", "codopant": "Y", "share": 25}, "added_cations_1e14_per_cm2": {"V": 5.44, "Y": 1.81}, "method": "Learned potentials made this structure. NEP89 quenched the two films, and PET-MAD relaxed them, and then, with every mass set to 25 u, melted the middle of the stack at 5000 K, held it at 3200 K for 4.5 ps, cooled it to 1400 K in 9 ps and then to 100 K, and relaxed it. r²SCAN at 500 eV (PAW, Γ point, dipole correction) then relaxed it for up to 12 steps, towards 0.12 eV/Å. Atoms tagged 0 stayed where the potentials put them, and those tagged 2 moved as one body. The undoped stacks' and crystalline oxides' values were calculated beforehand in the DFT code, with the same PAW files. A threshold shift is the vacuum step of a blank, which is the same stack with a layer of HfO₂, less this stack's.", "check_against_measurements": "This method missed its check: for six elements, differences between mean shifts were 0.32 V off, where 0.25 was allowed and predicting no change gives 0.44. That supports a large change's direction, and not its size. The other quantities are unchecked. No measured shift was compared for V. Measured with Y alone, in other stacks: −0.14 V for 0.1 nm of its oxide, and −0.22 V for 0.7 nm (Zheng et al., IEEE Transactions on Electron Devices, 2022).", "limits": "There is no silicon channel, gate metal or fixed charge, and the layer was put at the interface by hand. The potentials have no explicit long-range electrostatics. PET-MAD's energies favour large dipoles more than r²SCAN's do, so it probably exaggerates differences between layers. The slab's free faces can set its gap. The melt's height is fixed by an assumed volume for each oxide, which the added thickness mostly repeats.", "note": "This is one small glass. Its step scatters from glass to glass by 0.6 to 1.2 V, depending on the layer, so only the mean of many is a prediction. A state's shares are as the DFT code divides it among the atoms, and another division would give other shares.", "zero_of_the_shifts": "The blank only adds HfO₂ to HfO₂, which should shift nothing, yet its vacuum step lies 0.26 ± 0.05 V from that of the stack with no layer, for an unknown cause. So the zero of these shifts is unsure by about that much, and those from the blank were mostly more negative than the measured ones.", "threshold_shift_of_all_cells_V": {"mean": -0.318, "standard_error": 0.074, "cells": 126, "mean_from_the_stack_with_no_layer": -0.05}, "r2SCAN": {"vacuum_step_hafnia_less_silica_eV": 1.669, "slab_gap_eV": 1.515, "highest_filled_state_shares": {"O": 0.95, "Si": 0.0, "Hf": 0.05, "V": 0.0, "Y": 0.0}, "lowest_empty_state_shares": {"O": 0.25, "Si": 0.01, "Hf": 0.0, "V": 0.74, "Y": 0.0}, "threshold_shift_V": -2.936, "largest_force_left_eV_per_angstrom": 0.406, "dopants": {"V": {"effective_coordination_number": 3.88, "oxygen_bond_angstrom": 1.735, "share_of_its_oxygens_on_Si": 0.24, "share_of_its_oxygens_on_Hf": 0.6}, "Y": {"effective_coordination_number": 5.37, "oxygen_bond_angstrom": 2.264, "share_of_its_oxygens_on_Si": 0.58, "share_of_its_oxygens_on_Hf": 0.33}}, "Si_O_Si_bridges": 43, "oxygens_on_one_Si": 11, "O_O_bonds": 0}, "structure_from_the_learned_potentials": {"cell_angstrom": [10.5, 10.5, 30.0], "elements": "O O Si O O O O O O Si Si O Si Si Si O O O Si O O O Si O O O Si Si O O Si O O O Si O Si O O Si O O O O O Si O Si O Si Si O O Si Si Si O O O O O Si O O O O Si Si O O O O Hf O O Hf Hf O O Hf O O O Hf O O O O O O O O O Hf O O O Hf Hf O O Hf O Hf O O Hf O Hf O Hf O O O Hf O Hf Hf O O O O O Hf Hf O Hf Hf Hf Hf O O O O O O Hf O O O O Hf O O V O O O O O O O O O V V O O O O O O O O Y O V V V Y", "tags": "01111011100000101111101111100001011011100010001001100011011011101101010121122121111122211211222211222111122221212111122222112112111111221122222211111111111111111111111111", "positions_angstrom": [[4.499, 5.243, 8.157], [2.194, 2.808, 9.662], [6.304, 3.177, 13.778], [6.955, 0.09, 15.131], [3.134, 9.566, 9.671], [5.368, 9.921, 7.986], [6.306, 4.886, 13.284], [9.677, 8.457, 13.002], [2.7, 3.822, 15.023], [0.792, 3.009, 8.807], [7.914, 2.068, 6.533], [8.447, 5.785, 8.666], [2.76, 0.124, 5.792], [0.438, 2.083, 6.022], [7.624, 6.695, 9.772], [2.792, 8.955, 5.379], [0.849, 8.973, 15.1], [10.265, 6.458, 11.356], [9.98, 6.813, 12.961], [6.067, 7.03, 9.288], [1.125, 8.516, 10.8], [0.823, 3.657, 5.638], [2.756, 8.302, 10.723], [6.144, 1.136, 9.959], [7.427, 5.893, 11.153], [9.576, 0.209, 9.848], [9.294, 1.987, 13.752], [3.788, 9.513, 8.18], [1.086, 4.467, 8.088], [6.609, 2.054, 5.528], [2.963, 7.455, 6.21], [3.386, 8.616, 12.134], [4.731, 3.863, 5.902], [7.901, 2.743, 14.005], [4.694, 6.118, 9.542], [4.02, 1.155, 5.374], [5.816, 0.286, 14.021], [3.21, 8.75, 16.207], [3.929, 1.406, 11.196], [8.201, 5.135, 7.209], [9.337, 1.757, 5.78], [6.716, 5.608, 6.64], [9.472, 0.521, 14.419], [8.079, 3.522, 7.237], [2.84, 0.066, 7.412], [6.01, 0.874, 8.402], [6.059, 2.842, 12.089], [5.057, 2.26, 6.06], [9.622, 5.495, 6.439], [10.068, 1.414, 10.762], [5.564, 1.457, 11.449], [3.342, 8.028, 7.687], [1.396, 0.926, 5.332], [5.08, 5.308, 6.628], [2.456, 2.04, 11.098], [6.043, 5.783, 11.976], [7.493, 1.018, 7.723], [3.65, 4.438, 18.899], [1.196, 0.945, 10.951], [1.676, 6.366, 6.227], [3.374, 6.986, 10.011], [4.403, 8.117, 13.315], [10.081, 2.792, 9.83], [4.261, 6.503, 5.829], [0.218, 7.918, 8.668], [8.621, 7.936, 10.087], [0.707, 5.04, 6.576], [10.253, 7.604, 10.188], [0.707, 1.94, 7.604], [0.072, 2.865, 14.294], [5.08, 1.998, 7.673], [2.191, 2.867, 12.452], [9.042, 4.612, 23.129], [6.124, 7.203, 15.72], [6.152, 3.978, 15.344], [3.791, 2.025, 24.234], [7.291, 2.026, 24.236], [8.453, 2.289, 17.15], [5.54, 5.974, 24.609], [4.017, 8.782, 20.03], [5.99, 2.811, 18.014], [1.935, 4.837, 20.926], [1.009, 0.362, 17.437], [7.345, 5.751, 15.082], [0.287, 8.749, 22.853], [9.044, 3.17, 24.658], [3.79, 8.748, 22.85], [8.907, 10.303, 17.156], [5.578, 7.242, 12.576], [3.795, 6.026, 22.65], [7.72, 7.62, 19.203], [8.627, 5.209, 16.452], [7.285, 8.747, 22.851], [9.035, 9.861, 23.136], [7.289, 6.028, 22.65], [9.036, 0.726, 24.608], [2.628, 7.211, 20.033], [0.438, 6.37, 20.427], [5.538, 9.864, 23.139], [7.295, 3.498, 22.842], [2.04, 3.167, 24.652], [1.44, 0.181, 19.688], [0.912, 6.693, 13.735], [1.821, 3.502, 18.948], [9.1, 5.667, 20.93], [0.291, 6.028, 22.649], [5.543, 4.614, 23.127], [5.54, 0.729, 24.615], [0.288, 7.271, 24.239], [8.557, 9.883, 20.93], [3.789, 7.272, 24.239], [9.91, 0.696, 19.312], [9.035, 8.416, 24.663], [5.692, 4.674, 20.898], [8.833, 9.163, 19.078], [2.302, 9.633, 21.046], [7.179, 6.247, 20.473], [0.289, 2.025, 24.233], [2.039, 5.972, 24.605], [3.793, 3.496, 22.84], [2.039, 0.726, 24.606], [0.287, 0.777, 22.649], [7.019, 10.469, 18.725], [6.964, 0.659, 20.607], [7.286, 7.272, 24.24], [0.018, 8.21, 19.596], [9.013, 4.166, 17.992], [2.039, 9.859, 23.134], [6.903, 0.932, 16.967], [3.803, 5.669, 20.488], [7.359, 4.858, 19.005], [7.825, 2.518, 19.939], [1.78, 2.008, 20.161], [3.136, 10.161, 18.705], [3.797, 0.777, 22.652], [2.039, 8.415, 24.662], [3.054, 0.354, 16.744], [0.24, 5.056, 18.886], [7.286, 0.778, 22.652], [0.291, 3.497, 22.838], [5.536, 8.419, 24.668], [2.043, 4.611, 23.127], [9.039, 5.974, 24.607], [5.542, 3.172, 24.654], [1.886, 7.466, 15.061], [6.142, 0.266, 12.399], [8.765, 8.288, 15.457], [4.831, 9.474, 14.094], [0.161, 2.842, 17.818], [9.397, 1.785, 12.138], [5.307, 1.86, 14.224], [5.466, 9.878, 20.996], [2.306, 1.202, 14.882], [3.569, 7.148, 14.311], [1.855, 2.677, 14.216], [6.312, 3.271, 19.656], [2.786, 2.384, 17.491], [4.915, 0.837, 16.68], [1.543, 6.527, 16.267], [8.754, 6.056, 13.665], [4.919, 8.272, 18.126], [4.961, 5.232, 10.876], [5.24, 7.153, 20.507], [5.442, 2.122, 20.518], [4.345, 3.759, 16.754], [4.102, 6.047, 16.914], [9.704, 9.243, 14.582], [9.968, 1.131, 17.661], [4.612, 7.582, 16.628], [0.81, 9.968, 8.96]]}, "structure_after_r2SCAN": {"cell_angstrom": [10.5, 10.5, 30.0], "elements": "O O Si O O O O O O Si Si O Si Si Si O O O Si O O O Si O O O Si Si O O Si O O O Si O Si O O Si O O O O O Si O Si O Si Si O O Si Si Si O O O O O Si O O O O Si Si O O O O Hf O O Hf Hf O O Hf O O O Hf O O O O O O O O O Hf O O O Hf Hf O O Hf O Hf O O Hf O Hf O Hf O O O Hf O Hf Hf O O O O O Hf Hf O Hf Hf Hf Hf O O O O O O Hf O O O O Hf O O V O O O O O O O O O V V O O O O O O O O Y O V V V Y", "tags": "01111011100000101111101111100001011011100010001001100011011011101101010121122121111122211211222211222111122221212111122222112112111111221122222211111111111111111111111111", "positions_angstrom": [[4.499, 5.243, 8.157], [2.159, 2.827, 9.692], [6.266, 2.774, 13.817], [7.005, -0.59, 14.802], [3.114, 9.446, 9.662], [5.368, 9.921, 7.986], [6.469, 4.587, 13.188], [9.444, 8.008, 12.977], [2.554, 3.187, 15.046], [0.792, 3.009, 8.807], [7.914, 2.068, 6.533], [8.447, 5.785, 8.666], [2.76, 0.124, 5.792], [0.438, 2.083, 6.022], [7.612, 6.665, 9.794], [2.792, 8.955, 5.379], [0.358, 8.289, 15.104], [10.253, 6.206, 11.107], [10.004, 6.454, 12.753], [6.056, 6.993, 9.325], [1.067, 8.374, 10.684], [0.823, 3.657, 5.638], [2.702, 8.152, 10.674], [6.148, 1.097, 9.966], [7.445, 5.805, 11.134], [9.526, 0.126, 9.583], [9.214, 1.464, 13.629], [3.788, 9.513, 8.18], [1.086, 4.467, 8.088], [6.609, 2.054, 5.528], [2.963, 7.455, 6.21], [3.275, 8.332, 12.122], [4.731, 3.863, 5.902], [7.825, 2.23, 13.882], [4.714, 6.037, 9.569], [4.02, 1.155, 5.374], [5.705, -0.18, 13.953], [2.827, 8.028, 16.045], [3.82, 1.178, 10.97], [8.201, 5.135, 7.209], [9.337, 1.757, 5.78], [6.716, 5.608, 6.64], [9.412, -0.045, 14.15], [8.079, 3.522, 7.237], [2.84, 0.066, 7.412], [6.01, 0.874, 8.402], [5.745, 2.544, 12.218], [5.057, 2.26, 6.06], [9.622, 5.495, 6.439], [9.996, 1.273, 10.58], [5.395, 1.205, 11.415], [3.342, 8.028, 7.687], [1.396, 0.926, 5.332], [5.08, 5.308, 6.628], [2.373, 1.861, 11.002], [6.083, 5.537, 11.966], [7.493, 1.018, 7.723], [3.604, 3.52, 18.624], [1.132, 0.787, 10.689], [1.676, 6.366, 6.227], [3.356, 6.85, 9.969], [4.275, 7.718, 13.269], [10.04, 2.724, 9.775], [4.261, 6.503, 5.829], [0.172, 7.771, 8.544], [8.628, 7.896, 10.078], [0.707, 5.04, 6.576], [10.231, 7.45, 10.07], [0.707, 1.94, 7.604], [-0.03, 2.304, 14.272], [5.08, 1.998, 7.673], [2.102, 2.477, 12.446], [8.924, 3.496, 22.835], [5.92, 6.563, 15.561], [6.102, 3.621, 15.241], [3.673, 0.91, 23.941], [7.173, 0.91, 23.943], [8.388, 1.462, 16.904], [5.422, 4.859, 24.316], [3.862, 7.823, 19.754], [5.908, 1.832, 17.702], [1.834, 3.812, 20.617], [0.903, -0.474, 17.192], [7.538, 5.417, 14.922], [0.169, 7.633, 22.559], [8.926, 2.054, 24.365], [3.672, 7.632, 22.556], [8.863, 9.443, 16.689], [5.522, 6.968, 12.532], [3.677, 4.91, 22.357], [7.637, 6.601, 18.832], [8.664, 4.531, 16.232], [7.167, 7.631, 22.558], [8.917, 8.745, 22.842], [7.171, 4.912, 22.357], [8.918, -0.39, 24.315], [2.499, 6.216, 19.784], [0.38, 5.451, 20.151], [5.42, 8.748, 22.845], [7.177, 2.382, 22.549], [1.922, 2.052, 24.358], [1.242, -0.817, 19.468], [1.018, 6.519, 13.333], [1.749, 2.572, 18.734], [9.01, 4.796, 20.569], [0.173, 4.913, 22.356], [5.425, 3.498, 22.834], [5.421, -0.386, 24.322], [0.17, 6.155, 23.945], [8.438, 8.802, 20.597], [3.671, 6.156, 23.945], [9.716, -0.214, 19.005], [8.917, 7.3, 24.37], [5.593, 3.621, 20.602], [8.722, 8.157, 18.728], [2.153, 8.602, 20.768], [7.08, 5.242, 20.145], [0.171, 0.909, 23.939], [1.92, 4.856, 24.312], [3.675, 2.38, 22.547], [1.921, -0.39, 24.312], [0.169, -0.338, 22.356], [7.001, 9.492, 18.417], [6.853, -0.391, 20.331], [7.167, 6.156, 23.946], [-0.038, 7.331, 19.271], [8.975, 3.353, 17.692], [1.92, 8.744, 22.84], [6.845, 0.072, 16.751], [3.715, 4.703, 20.238], [7.278, 3.841, 18.702], [7.657, 1.5, 19.772], [1.603, 1.028, 19.872], [2.988, 9.312, 18.513], [3.679, -0.338, 22.358], [1.921, 7.299, 24.368], [2.995, -0.403, 16.608], [0.209, 4.18, 18.59], [7.168, -0.338, 22.359], [0.173, 2.382, 22.545], [5.418, 7.303, 24.374], [1.925, 3.496, 22.834], [8.921, 4.858, 24.314], [5.424, 2.056, 24.36], [1.694, 6.984, 14.953], [5.859, -0.063, 12.301], [8.36, 7.359, 15.217], [4.664, 9.065, 14.067], [0.103, 1.966, 17.56], [9.347, 1.468, 11.987], [5.347, 1.388, 14.396], [5.362, 8.833, 20.697], [2.228, 0.573, 14.688], [3.498, 6.66, 14.204], [1.735, 2.085, 14.174], [6.165, 2.23, 19.398], [2.787, 1.512, 17.271], [4.907, -0.253, 16.462], [1.22, 5.826, 15.89], [8.988, 5.454, 13.461], [4.642, 7.413, 17.854], [5.018, 5.04, 10.809], [5.137, 6.158, 20.182], [5.257, 1.037, 20.14], [4.334, 3.011, 16.536], [3.872, 5.24, 16.58], [9.266, 8.668, 14.638], [9.879, 0.289, 17.397], [4.38, 6.771, 16.311], [0.768, 9.816, 8.835]]}, "run_times": ["melt and quench of 2 cells with the learned potential PET-MAD, 64 runs (170 atoms): 2,615 to 6,395 s each on 4 vCPUs (AMD EPYC, Intel Xeon).", "r²SCAN relaxation, 128 runs (170 atoms): 99 to 728 s each on 16 vCPUs (AMD EPYC, Intel Xeon).", "HSE06 single point, 4 runs (170 atoms): 606 to 1,028 s each on 16 vCPUs (AMD EPYC, Intel Xeon)."]}